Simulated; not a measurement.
{"formula": "CuFeO2", "space_group": "P6_3/mmc", "property": "surface energy and band edges", "of": {"face": "(1 0 -1 0)", "termination": "CuO2, with 2 Fe at 0.88 Å beneath it as cut"}, "method": {"name": "r²SCAN+U (U = 2.5 eV on Fe) on a slab, with HSE06 for the band edges that are marked so", "program": "dft", "known_error": "Magnets with a gap are untested, and on ten faces of other crystals ionisation energies were on average 0.8 eV too low in r²SCAN and 0.4 eV off in HSE06, and up to 1.7 and 1.1 too low. No slab in those tests had a U."}, "notes": ["The slab was started in the crystal's magnetic order, and no other was tried at the face.", "The band edges are the crystal's own, and leave out the face's states in the gap.", "The moments are sizes, for each element's outermost atoms, however deep those lie. Each is within a sphere whose radius is about 0.4 of its atom's shortest bond, so a change in that bond at the face changes the value by that alone.", "The cut breaks 11.5 Fe–O (2.04 Å) bonds per nm², for the two new faces together.", "With a U, the d or f electrons at a face may have several states, and no other was sought.", "The slab is bare and stoichiometric. A learned potential (PET-OMat) chose its cut and starting positions, from which r²SCAN+U relaxed it, with its middle held. A reconstruction may have been missed.", "The remaining notes are on the crystal's structure and ground state.", "r²SCAN binds monovalent Cu in oxides too weakly against divalent Cu and the metal, by about 0.1 eV for each Cu atom in our test against measurement. So it makes Cu₂O unstable against CuO and Cu, though the real one is stable.", "In our tests on oxides, the gap in r²SCAN with a U missed measured ones by 0.5 eV on average, and was about as often too wide as too narrow.", "r²SCAN+U can choose the wrong magnetic order, or give one to a crystal that really has none."], "caution": "The crystal's structure or ground state is in some doubt; see the notes after the results.", "structure": {"cell": {"a": 3.04, "c": 11.422}, "sites": [["Cu", "2c", "1/3", "2/3", 0.25], ["Fe", "2a", 0, 0, 0], ["O", "4f", "1/3", "2/3", 0.0901]], "relaxed_in": "r²SCAN+U (U = 2.5 eV on Fe)", "starting_structure": "a measured one from the Crystallography Open Database", "slab": {"atoms": 64, "thickness_A": 21.1, "surface_cell": {"a": 3.03, "b": 11.42, "gamma": 90.0}}}, "values": {"surface_energy_J_per_m2": 0.82, "ionisation_energy_eV": 5.32, "electron_affinity_eV": 4.28, "ionisation_energy_hse06_eV": 5.91, "electron_affinity_hse06_eV": 4.09, "gap_at_face_eV": 0.9, "filled_surface_states_above_valence_top_eV": 0.13, "tensile_surface_stress_averaged_over_directions_N_per_m": 1.2, "outer_atoms_move_out_from_slab_middle_A": {"O": -0.07, "Cu": -0.13}, "moment_within_spheres_of_topmost_atoms_μB": {"Fe": 3.84}, "their_moment_within_spheres_in_the_crystal_μB": {"Fe": 3.99}}, "ground_state": {"method": "r²SCAN+U", "program": "dft", "energy_above_hull_meV_per_atom": 12, "magnetic_order": "antiferromagnetic"}, "notes_on_the_results": {"notes": ["The remaining notes are on the crystal's structure and ground state.", "In its magnetic order, a distortion strains the crystal by up to 0.2%, which is averaged out in the structure that is given."]}, "run_times": {"this_property": ["The learned potential PET-OMat, first guess at the structure, which DFT may not use (32 atoms): 9 s on 4 vCPUs (AMD EPYC).", "The learned potential PET-OMat, screening and relaxations of candidate slabs, 6 runs: from 9 s (at most 96 atoms) to 4.5 min (at most 170 atoms, 5 faces) on 16 vCPUs, summing to 11 min.", "r²SCAN+U relaxation in a fixed cell, 7 runs (spin-polarised, cell with vacuum): from 53 s (32 atoms, 12 k-points, 5 steps) to 36 min (128 atoms, 12 k-points, 6 steps) on 16 vCPUs, summing to 65 min.", "r²SCAN+U relaxation in a fixed cell, 3 runs (spin-polarised, cell with vacuum): from 20 min (192 atoms, 12 k-points, 6 steps) to 27 min (192 atoms, 16 k-points, 5 steps) on 32 vCPUs (Intel Xeon), summing to 68 min.", "r²SCAN+U single point, 12 runs (spin-polarised): from 31 s (32 atoms, 12 k-points, cell with vacuum) to 54 min (128 atoms, 30 k-points, cell with vacuum) on 16 vCPUs (Intel Xeon), summing to 2.0 h.", "r²SCAN+U single point, 2 runs (192 atoms, spin-polarised, cell with vacuum): 32 min (30 k-points) and 43 min (25 k-points) on 32 vCPUs (Intel Xeon).", "r²SCAN+U single point with band energies, 2 runs (spin-polarised, cell with vacuum): 4.0 min (64 atoms, 30 k-points, bands at 23 k-points) and 13 min (192 atoms, 9 k-points, bands at 12 k-points) on 16 vCPUs.", "r²SCAN+U single point with band energies (32 atoms, 24 k-points, bands at 1 k-point, spin-polarised): 62 s on 4 vCPUs (Intel Xeon).", "HSE06 single point with band energies (32 atoms, 24 k-points, bands at 4 k-points, spin-polarised): 96 s on 32 vCPUs (AMD EPYC).", "HSE06 single point, 2 runs (spin-polarised, cell with vacuum): 4.1 min (32 atoms, 12 k-points) and 27 min (128 atoms, 4 k-points) on 16 vCPUs (Intel Xeon).", "Together these used 143 vCPU-hours.", "These runs were for 4 cuts of its faces together."]}}